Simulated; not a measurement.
{"formula": "C13H15FN2O2", "space_group": "C2/c", "property": "Bader charges", "method": {"name": "r²SCAN+rVV10, with Bader's analysis of the density", "program": "our DFT code", "known_error": "In our tests on over 100 crystals, our DFT code's and VASP's mean charges of an element differed by 0.01 e in the median, and by about 0.3 e at most, in perchlorates, where our DFT code's match a calculation with all the electrons."}, "notes": ["Sites are numbered by element in the order of the structure's list, and are given only where an element's atoms differ by 0.05 e or more.", "A Bader charge is not an oxidation state: in a salt it's usually smaller, and in an alloy it also counts how the atoms share the space.", "Our own script averages the atoms' charges, and gives any maximum of the density on a bond between two like atoms of a non-metal or metalloid to those atoms.", "The remaining notes are on the crystal's structure and ground state.", "In a crystal of molecules, the gap in r²SCAN+rVV10 was typically 35 to 45% narrower than by G₀W₀ in our tests."], "values": {"mean_charges_e": {"C": 0.11, "H": 0.31, "O": -1.26, "N": -1.37, "F": -0.82}, "charges_of_unlike_sites_e": {"C1": 0.61, "C2": 0.48, "C3": 0.01, "C4": -0.02, "C5": -0.04, "C6": -0.02, "C7": 0.0, "H1": 0.55, "H2": 0.5, "H3": 0.62, "H4": 0.62, "H5": 0.07, "H6": 0.08, "H7": 0.07, "H8": 0.08, "N1": -1.34, "N2": -1.4}, "mean_basin_volumes_Å3": {"C": 10.0, "H": 4.5, "O": 20.1, "N": 15.4, "F": 15.9}}, "structure": {"cell": {"a": 16.16, "b": 10.165, "c": 7.373, "beta": 109.39}, "sites": [["C", "4e", 0, 0.1231, 0.25], ["C", "8f", 0.0706, 0.088, 0.8709], ["C", "8f", 0.0731, 0.0511, 0.3753], ["C", "8f", 0.1413, 0.1616, 0.9913], ["C", "8f", 0.1489, 0.1132, 0.5003], ["C", "8f", 0.2133, 0.0979, 0.1128], ["C", "8f", 0.2176, 0.0403, 0.6168], ["H", "4e", 0, 0.7458, 0.25], ["H", "8f", 0.0474, 0.3067, 0.3493], ["H", "8f", 0.0688, 0.4305, 0.6159], ["H", "8f", 0.071, 0.5028, 0.4334], ["H", "8f", 0.1372, 0.2682, 0.9866], ["H", "8f", 0.1532, 0.2197, 0.5045], ["H", "8f", 0.2244, 0.4123, 0.2869], ["H", "8f", 0.2323, 0.3466, 0.792], ["O", "8f", 0.1031, 0.4381, 0.5292], ["N", "4e", 0, 0.2533, 0.25], ["N", "4e", 0, 0.848, 0.25], ["F", "4e", 0, 0.5894, 0.25]], "relaxed_in": "r²SCAN+rVV10", "starting_structure": "a measured one from the Crystallography Open Database"}, "ground_state": {"method": "r²SCAN+rVV10", "program": "our DFT code", "energy_above_hull_meV_per_atom": 121, "magnetic_order": "none"}, "notes_on_the_results": {"notes": ["The remaining notes are on the crystal's structure and ground state.", "Its volume ends 6% smaller than in the measured structure from which it began. The calculation leaves out thermal and zero-point expansion."]}, "run_times": {"this_property": ["Our DFT code, r²SCAN+rVV10 single point with Bader charges (66 atoms, 75 k-points): 40 s on 16 vCPUs (Intel Xeon)."]}}